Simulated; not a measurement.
{"formula": "Y2Cu3Ga6", "space_group": "P-62m", "property": "plasma frequency and Fermi velocity", "method": {"name": "r²SCAN", "program": "The DFT code and BoltzTraP2 26.3.1", "known_error": "In our tests on 28 metals, its plasma frequencies missed the measured ones by 13% in the median and were mostly too high, most of all in the magnets Fe and FeSn, at 1.7 and 2.6 times the measured."}, "notes": ["BoltzTraP2 interpolated the bands from 108 irreducible k-points. The sums over the Fermi surface are at 300 K, without spin–orbit coupling. The plasma frequency is Drude's, unscreened. All electrons are taken to have one mean free path λ, which isn't calculated. Correlations that make electrons heavier are left out."], "structure": {"cell": {"a": 7.434, "c": 4.033}, "sites": [["Y", "2c", "1/3", "2/3", 0], ["Cu", "3g", 0.3649, 0, 0.5], ["Ga", "3f", 0.1967, 0, 0], ["Ga", "3g", 0.6872, 0, 0.5]], "relaxed_in": "r²SCAN", "starting_structure": "a calculated one from the Alexandria database"}, "values": {"plasma_frequency_eV": 4.07, "rms_fermi_velocity_1e5_m_per_s": 4.66, "resistivity_times_mean_free_path_1e-16_ohm_m2": 15.6, "lowest_plasma_frequency_eV": 3.34, "highest_plasma_frequency_eV": 5.22, "resistivity_times_mean_free_path_along_best_axis_1e-16_ohm_m2": 8.77, "resistivity_times_mean_free_path_along_worst_axis_1e-16_ohm_m2": 25.3}, "ground_state": {"method": "r²SCAN", "program": "dft", "energy_above_hull_meV_per_atom": 57, "magnetic_order": "none"}, "notes_on_the_results": {"notes": ["The plasma frequency is 3.34 eV in the ab plane and 5.22 along c, with a root mean square of 4.07. On their own k-mesh, these sums have 0.51 states per eV and atom at the Fermi level.", "The resistivity times λ is 25.3 × 10⁻¹⁶ Ω m² in the ab plane and 8.77 along c, with a harmonic mean of 15.6."]}, "run_times": {"this_property": ["r²SCAN single point with band energies (11 atoms, 270 k-points, bands at 56 k-points): 32 s on 4 vCPUs (AMD EPYC).", "r²SCAN single point with band energies, 2 runs (11 atoms, 270 k-points): 15 s (bands at 108 k-points) and 31 s (bands at 320 k-points) on 16 vCPUs (AMD EPYC).", "BoltzTraP2, band interpolation and Boltzmann transport, 2 runs (11 atoms, 6 bands): 8 s (56 irreducible k-points) and 8 s (108 irreducible k-points) on 4 vCPUs (AMD EPYC).", "Together these used 15 vCPU-minutes."]}}